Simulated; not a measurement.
{"formula": "Hf3Ga2Sb", "space_group": "Pbcm", "property": "surface energy and work function", "of": {"face": "(1 1 0)", "termination": "Sb, with Hf at 0.28 Å beneath it as cut"}, "method": {"name": "r²SCAN on a slab", "program": "dft", "known_error": "In our r²SCAN tests, work functions were 0.2 eV too low on average and up to 0.7 (37 faces of 16 crystals), and five elements' mean surface energies within 21% of measurement; compounds' are untested."}, "notes": ["The surface stress is rough: in our test on one face of a metal, it went from 0.8 to 1.9 N/m with the mesh and the thickness.", "The slab is bare and stoichiometric. A learned potential (PET-OMat) chose its cut and starting positions, from which r²SCAN relaxed it. A reconstruction may have been missed, and no other thickness was tried.", "The values leave out spin–orbit coupling."], "structure": {"cell": {"a": 9.324, "b": 8.7, "c": 5.653}, "sites": [["Hf", "4c", 0.118, 0.25, 0], ["Hf", "4d", 0.1976, 0.619, 0.25], ["Hf", "4d", 0.3905, 0.0296, 0.25], ["Ga", "4c", 0.5723, 0.25, 0], ["Ga", "4d", 0.3557, 0.3566, 0.25], ["Sb", "4d", 0.0871, 0.9474, 0.25]], "relaxed_in": "r²SCAN", "starting_structure": "a calculated one from the Materials Cloud three-dimensional crystals database, as copied in the data set Massive Atomic Diversity", "slab": {"atoms": 48, "thickness_A": 12.7, "surface_cell": {"a": 5.65, "b": 12.75, "gamma": 90.0}}}, "values": {"surface_energy_J_per_m2": 1.66, "work_function_eV": 4.13, "tensile_surface_stress_averaged_over_directions_N_per_m": 1.9, "outer_atoms_move_out_from_slab_middle_A": {"Sb": 0.03}}, "ground_state": {"method": "r²SCAN", "program": "dft", "energy_above_hull_meV_per_atom": 0, "magnetic_order": "none"}, "notes_on_the_results": {"notes": ["The cut breaks 13.9 Hf–Ga (2.81 to 2.83 Å), 13.9 Hf–Hf (3.46 to 3.63 Å) and 13.9 Hf–Sb (2.93 to 3.05 Å) bonds per nm², for the two new faces together."]}, "run_times": {"this_property": ["The learned potential PET-OMat, first guess at the structure, which DFT may not use (24 atoms): 9 s on 4 vCPUs (AMD EPYC).", "The learned potential PET-OMat, screening and relaxations of candidate slabs, 3 runs (at most 112 atoms): from 67 s (1 face) to 3.5 min (12 faces) on 16 vCPUs (AMD EPYC), summing to 6.1 min.", "r²SCAN relaxation in a fixed cell, 3 runs (48 atoms, cell with vacuum): from 67 s (28 k-points, 6 steps) to 75 s (35 k-points, 5 steps) on 16 vCPUs, summing to 3.5 min.", "r²SCAN single point, 6 runs: from 36 s (24 atoms, 490 k-points) to 2.6 min (24 atoms, 480 k-points) on 16 vCPUs, summing to 8.7 min.", "Together these used 4.9 vCPU-hours.", "These runs were for 3 cuts of its faces together."]}}